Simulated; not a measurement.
{"formula": "Ca2In3Sn", "space_group": "Pmm2", "property": "Bader charges", "method": {"name": "r²SCAN, with Bader's analysis of the density", "program": "our DFT code", "known_error": "In our tests on over 100 crystals, our DFT code's and VASP's mean charges of an element differed by 0.01 e in the median, and by about 0.3 e at most, in perchlorates, where our DFT code's match a calculation with all the electrons."}, "notes": ["Sites are numbered by element in the order of the structure's list, and are given only where an element's atoms differ by 0.05 e or more.", "A Bader charge is not an oxidation state: in a salt it's usually smaller, and in an alloy it also counts how the atoms share the space.", "Our own script averages the atoms' charges, and gives any maximum of the density on a bond between two like atoms of a non-metal or metalloid to those atoms.", "Electrons between the atoms, as in an electride, count as an atom's unless the density has a maximum there.", "The values leave out spin–orbit coupling."], "structure": {"cell": {"a": 3.581, "b": 5.114, "c": 8.814}, "sites": [["Ca", "1a", 0, 0, 0], ["Ca", "1b", 0, 0.5, 0.4912], ["In", "1c", 0.5, 0, 0.3331], ["In", "1c", 0.5, 0, 0.6656], ["In", "1d", 0.5, 0.5, 0.8243], ["Sn", "1d", 0.5, 0.5, 0.1595]], "relaxed_in": "r²SCAN", "starting_structure": "a calculated one from the Alexandria database"}, "values": {"mean_charges_e": {"Ca": 1.31, "In": -0.58, "Sn": -0.86}, "charges_of_unlike_sites_e": {"In1": -0.56, "In2": -0.63, "In3": -0.57}, "mean_basin_volumes_Å3": {"Ca": 15.6, "In": 31.8, "Sn": 34.7}}, "ground_state": {"method": "r²SCAN", "program": "our DFT code", "energy_above_hull_meV_per_atom": 118, "magnetic_order": "none"}, "run_times": {"this_property": ["Our DFT code, r²SCAN single point with Bader charges (6 atoms, 560 k-points): 16 s on 4 vCPUs (AMD EPYC)."]}}